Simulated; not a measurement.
{"formula": "C6H9NO7S", "space_group": "P-1", "property": "electric field gradients and quadrupole couplings", "method": {"name": "r²SCAN+rVV10", "program": "dft", "known_error": "In our tests on 74 crystals, 83 quadrupole couplings of various elements lay typically 10% from the measured ones, and within 25% four times in five, though small ones can be far off."}, "notes": ["The gradients are for atoms at rest. Vzz is the tensor's principal value of largest size. A coupling is the size of eQVzz/h, for the isotope's tabulated quadrupole moment Q (Stone, IAEA, INDC(NDS)-0833, 2021). A site's number counts its element's sites in the structure's order.", "Our tests had no ²H, and no ¹⁴N in a molecule. Where water or a CH₃, NH₃ or NH₄ group turns, a measured coupling is an average, and can be far smaller.", "The remaining notes are on the crystal's structure and ground state.", "In a crystal of molecules, the gap in r²SCAN+rVV10 was typically 35 to 45% narrower than by G₀W₀ in our tests."], "caution": "The crystal's structure or ground state is in some doubt; see the notes after the results.", "structure": {"cell": {"a": 7.646, "b": 7.763, "c": 9.204, "alpha": 89.65, "beta": 92.64, "gamma": 117.61}, "sites": [["C", "2i", 0.0353, 0.2738, 0.2093], ["C", "2i", 0.0213, 0.2585, 0.9073], ["C", "2i", 0.1502, 0.7836, 0.0228], ["C", "2i", 0.1392, 0.7768, 0.872], ["C", "2i", 0.2063, 0.32, 0.1366], ["C", "2i", 0.1998, 0.3106, 0.9856], ["H", "2i", 0.0366, 0.2772, 0.3265], ["H", "2i", 0.2889, 0.8258, 0.083], ["H", "2i", 0.2329, 0.1559, 0.5384], ["H", "2i", 0.2611, 0.5458, 0.5222], ["H", "2i", 0.2911, 0.698, 0.4004], ["H", "2i", 0.2952, 0.0639, 0.4066], ["H", "2i", 0.3433, 0.3593, 0.1987], ["H", "2i", 0.332, 0.3415, 0.9287], ["H", "2i", 0.4804, 0.2736, 0.5008], ["O", "2i", 0.1033, 0.1244, 0.6774], ["O", "2i", 0.1226, 0.4471, 0.6666], ["O", "2i", 0.1976, 0.8409, 0.3309], ["O", "2i", 0.3473, 0.6163, 0.4429], ["O", "2i", 0.3224, 0.1877, 0.4557], ["O", "2i", 0.3272, 0.8765, 0.6698], ["O", "2i", 0.4579, 0.8198, 0.8662], ["N", "2i", 0.3206, 0.8278, 0.7971], ["S", "2i", 0.0136, 0.2474, 0.7153]], "relaxed_in": "r²SCAN+rVV10", "starting_structure": "a measured one from the Crystallography Open Database"}, "values": {"sites": {"C1": {"Vzz_1e21_V_per_m2": 3.71, "asymmetry": 0.24}, "C2": {"Vzz_1e21_V_per_m2": -1.99, "asymmetry": 0.36}, "C3": {"Vzz_1e21_V_per_m2": 3.29, "asymmetry": 0.27}, "C4": {"Vzz_1e21_V_per_m2": -2.99, "asymmetry": 0.71}, "C5": {"Vzz_1e21_V_per_m2": 3.14, "asymmetry": 0.14}, "C6": {"Vzz_1e21_V_per_m2": 3.37, "asymmetry": 0.17}, "H1": {"Vzz_1e21_V_per_m2": 2.92, "asymmetry": 0.04, "isotope": "2H", "quadrupole_coupling_size_MHz": 0.202, "highest_NQR_line_MHz": 0.153}, "H2": {"Vzz_1e21_V_per_m2": 2.88, "asymmetry": 0.05, "isotope": "2H", "quadrupole_coupling_size_MHz": 0.199, "highest_NQR_line_MHz": 0.152}, "H3": {"Vzz_1e21_V_per_m2": 2.73, "asymmetry": 0.13, "isotope": "2H", "quadrupole_coupling_size_MHz": 0.189, "highest_NQR_line_MHz": 0.148}, "H4": {"Vzz_1e21_V_per_m2": 3.2, "asymmetry": 0.11, "isotope": "2H", "quadrupole_coupling_size_MHz": 0.221, "highest_NQR_line_MHz": 0.172}, "H5": {"Vzz_1e21_V_per_m2": 3.15, "asymmetry": 0.12, "isotope": "2H", "quadrupole_coupling_size_MHz": 0.218, "highest_NQR_line_MHz": 0.17}, "H6": {"Vzz_1e21_V_per_m2": 2.99, "asymmetry": 0.11, "isotope": "2H", "quadrupole_coupling_size_MHz": 0.207, "highest_NQR_line_MHz": 0.161}, "H7": {"Vzz_1e21_V_per_m2": 2.88, "asymmetry": 0.06, "isotope": "2H", "quadrupole_coupling_size_MHz": 0.199, "highest_NQR_line_MHz": 0.152}, "H8": {"Vzz_1e21_V_per_m2": 2.85, "asymmetry": 0.06, "isotope": "2H", "quadrupole_coupling_size_MHz": 0.197, "highest_NQR_line_MHz": 0.151}, "H9": {"Vzz_1e21_V_per_m2": 0.52, "asymmetry": 0.23, "isotope": "2H", "quadrupole_coupling_size_MHz": 0.036, "highest_NQR_line_MHz": 0.029}, "O1": {"Vzz_1e21_V_per_m2": 12.3, "asymmetry": 0.17, "isotope": "17O", "quadrupole_coupling_size_MHz": 7.64, "highest_NQR_line_MHz": 2.28}, "O2": {"Vzz_1e21_V_per_m2": 12.3, "asymmetry": 0.15, "isotope": "17O", "quadrupole_coupling_size_MHz": 7.6, "highest_NQR_line_MHz": 2.27}, "O3": {"Vzz_1e21_V_per_m2": 12.5, "asymmetry": 0.08, "isotope": "17O", "quadrupole_coupling_size_MHz": 7.75, "highest_NQR_line_MHz": 2.32}, "O4": {"Vzz_1e21_V_per_m2": -11.8, "asymmetry": 0.71, "isotope": "17O", "quadrupole_coupling_size_MHz": 7.32, "highest_NQR_line_MHz": 2.03}, "O5": {"Vzz_1e21_V_per_m2": -12.3, "asymmetry": 0.45, "isotope": "17O", "quadrupole_coupling_size_MHz": 7.62, "highest_NQR_line_MHz": 2.2}, "O6": {"Vzz_1e21_V_per_m2": -22.3, "asymmetry": 0.64, "isotope": "17O", "quadrupole_coupling_size_MHz": 13.8, "highest_NQR_line_MHz": 3.87}, "O7": {"Vzz_1e21_V_per_m2": -22.3, "asymmetry": 0.66, "isotope": "17O", "quadrupole_coupling_size_MHz": 13.8, "highest_NQR_line_MHz": 3.86}, "N": {"Vzz_1e21_V_per_m2": -2.48, "asymmetry": 0.05, "Vzz_axis": "at 62° to its shortest bond (to O)", "isotope": "14N", "quadrupole_coupling_size_MHz": 1.22, "highest_NQR_line_MHz": 0.932}, "S": {"Vzz_1e21_V_per_m2": -1.66, "asymmetry": 0.41, "isotope": "33S", "quadrupole_coupling_size_MHz": 2.79, "highest_NQR_line_MHz": 1.43}}}, "ground_state": {"method": "r²SCAN+rVV10", "program": "dft", "energy_above_hull_meV_per_atom": 294, "magnetic_order": "none"}, "notes_on_the_results": {"notes": ["By Löwdin's projections, N's p orbital along the axis of Vzz holds 1.13 electrons, and the two across it 1.05 each on average. These counts move charge from anions to cations, so they compare only between sites with like neighbours, and to about 0.03 electron. In our tests an imbalance of under 0.2 electron followed the gradient poorly.", "The remaining notes are on the crystal's structure and ground state.", "The crystal's relaxation moved far from the starting structure.", "Its volume ends 6% smaller than in the measured structure from which it began. The calculation leaves out thermal and zero-point expansion."]}, "run_times": {"this_property": ["r²SCAN+rVV10 single point with electric field gradients (48 atoms, 80 k-points): 21 s on 16 vCPUs (AMD EPYC).", "r²SCAN+rVV10 single point (48 atoms, 80 k-points): 28 s on 16 vCPUs (AMD EPYC).", "Together these used 13 vCPU-minutes."]}}